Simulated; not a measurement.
{"formula": "Sr2ScTaS6", "space_group": "P2_1/c", "property": "refractive index and optical absorption", "method": {"name": "r²SCAN by independent particles, moved to HSE06's gap, without excitons, local fields, phonons or spin–orbit coupling", "program": "dft", "known_error": "In our tests on 54 crystals with direct gaps over 1.2 eV, it missed the refractive index measured below the gap by 3% on average, while Abbe numbers were about a quarter too high, and absorption near the edge was often only half the measured."}, "notes": ["The onsets share the error of HSE06's gap. In our tests on 150 semiconductors to which it gave 1 to 4 eV, HSE06 missed the measured gap by 0.3 eV on average, and was up to about 1 eV too narrow in ionic ones.", "The remaining notes are on the crystal's structure and ground state.", "The gap in r²SCAN is typically 20 to 30% too narrow, by our tests.", "With spin–orbit coupling a gap in r²SCAN is usually too narrow, so it needn't be nearer the real one than the gap without."], "caution": "Some of these results are doubtful; see the notes after them.", "structure": {"cell": {"a": 6.684, "b": 7.028, "c": 11.73, "beta": 124.59}, "sites": [["Sr", "4e", 0.2734, 0.0776, 0.75], ["Sc", "2a", 0, 0, 0], ["Ta", "2d", 0.5, 0, 0.5], ["S", "4e", 0.1662, 0.0139, 0.2561], ["S", "4e", 0.2465, 0.6918, 0.0456], ["S", "4e", 0.3574, 0.2049, 0.0457]], "relaxed_in": "r²SCAN", "starting_structure": "a calculated one from the Alexandria database"}, "values": {"refractive_index_at_long_wavelengths": 2.9, "electronic_permittivity": 8.42, "refractive_index_at_589_nm": 3.92, "refractive_index_at_589_nm_by_polarisation": {"nearly perpendicular to the bc plane": 3.84, "at 6° from c": 3.92, "along b": 3.98}, "birefringence_at_long_wavelengths": 0.056, "birefringence_at_589_nm": 0.138, "abbe_number": null, "onset_of_direct_absorption_at_1_per_μm_eV": 1.79, "onset_above_band_gap_eV": 0.05, "onset_of_direct_absorption_at_10_per_μm_eV": 2.04, "direct_absorption_at_589_nm_per_μm": 16, "efficiency_of_an_ideal_solar_cell_0.5_μm_thick_by_direct_absorption_percent": 26.5}, "ground_state": {"method": "r²SCAN", "program": "dft", "energy_above_hull_meV_per_atom": 33, "magnetic_order": "none"}, "notes_on_the_results": {"notes": ["Every transition is moved up by 0.48 eV, which makes the least direct gap 1.73 eV, as in HSE06. That is also its band gap.", "The transition across r²SCAN's least direct gap, at Γ, is allowed: its Kane energy 2|p|²/m is 1.02 eV, as a mean over polarisations. Several states lie at each end, and the Kane energy is summed over those at one end.", "The polarisations' onsets lie close together: their spread, from where one reaches 1 per μm to where all do, is 0.07 eV.", "Up to 9 eV, the mean ε₂, smoothed, has peaks of 11 at 3.1 eV, 4.3 at 5.1 eV and 7.6 at 7.4 eV.", "Light of 589 nm lies above the direct gap, so the index there is the real part of a complex one, which we haven't tested and which can change fast with the wavelength. The mean index doesn't rise from 656 nm to 486, where it is 3.69 and 3.40, so it has no Abbe number.", "Sunlight (AM1.5G) offers 21.5 mA/cm² above the band gap of 1.73 eV, of which a film 500 nm thick on a mirror, with no reflection at its front, absorbs 20.1. With only the radiative loss of a perfect absorber with that gap, a film's efficiency would be 26.5%.", "Spin–orbit coupling, which is left out, narrows the least direct gap by 0.10 eV, and may move the onsets by as much."]}, "run_times": {"this_property": ["HSE06 single point with band energies (20 atoms, 36 k-points, bands at 7 k-points): 30 s on 32 vCPUs (AMD EPYC).", "r²SCAN single point with independent-particle optics, 2 runs (20 atoms, 36 k-points): 36 s (1 k-point for the optics, 69 empty bands) and 17 min (125 empty bands) on 4 vCPUs (AMD EPYC).", "Together these used 88 vCPU-minutes."]}}